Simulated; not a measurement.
{"formula": "Nb3W2Mo2", "space_group": "R-3m", "property": "optical response and colour of a metal", "method": {"name": "r²SCAN", "program": "dft", "known_error": "In our tests on 21 metals, its reflectance near 633 nm missed the measured one by 4 percentage points in the median, but by 19 to 28 in copper, TiN and AuAl₂, and in an earlier test by 38 in VN."}, "notes": ["The spectrum is that of independent particles, without local fields or spin–orbit coupling. The free electrons' damping isn't calculated, but taken as 0.1 eV. The transitions between bands are smeared by 0.1 eV, and their lifetimes, which would smooth peaks and dips, are left out.", "A reflectance is a flat surface's at normal incidence, and the colour is that of its mirror reflection in daylight. They and ε are means over polarisations. The film is free-standing and has that mean ε, and the sunlight is AM1.5G. The sphere is far smaller than the wavelength, and a value for a range is a mean over photon energy.", "The lowest plasmon is taken as the first energy at which ε₁ rises through zero with an ε₂ under 2, or under 5 if that zero is sharp. The strongest peak of energy loss can lie far higher. Over 8 eV ε₁ often grazes zero, so the plasmon can be many eV wide, and another zero could have counted. Its energy hasn't been tested against measurement."], "structure": {"cell": {"a": 4.536, "c": 19.502}, "sites": [["Nb", "3a", 0, 0, 0], ["Nb", "6c", 0, 0, 0.1441], ["W", "6c", 0, 0, 0.427], ["Mo", "6c", 0, 0, 0.2859]], "relaxed_in": "r²SCAN", "starting_structure": "a calculated one from the Alexandria database"}, "values": {"unscreened_plasma_energy_of_free_electrons_eV": 6.97, "least_unscreened_plasma_energy_over_polarisations_eV": 6.68, "polarisation_of_plasmon_and_onset": "none, as they are those of the mean ε", "lowest_plasmon_eV": 10.92, "interband_onset_eV": null, "reflectance_percent": {"450 nm": 58, "550 nm": 58, "633 nm": 61, "650 nm": 62}, "permittivity_at_633_nm": {"ε1": -4.5, "ε2": 26}, "interband_ε2": {"0.5 eV": 74, "0.75 eV": 40, "1 eV": 32, "1.25 eV": 30, "1.5 eV": 30, "2 eV": 25, "3 eV": 21, "5 eV": 24}, "plasmonic_quality_−ε1/ε2_at_633_nm": 0.17, "colour_CIELAB": {"L*": 81, "a*": 2, "b*": 0, "C*": 2}, "sunlight_absorbed_by_an_opaque_piece_percent": 33, "daylight_through_a_10_nm_film_percent": 18, "width_of_hyperbolic_range_eV": 0.0, "absorption_of_a_small_sphere_in_water_um2_per_um3": {"400 to 700 nm": 11, "700 to 1350 nm": 3.9}, "mean_interband_ε2_from_800_to_2500_nm": 37}, "ground_state": {"method": "r²SCAN", "program": "dft", "energy_above_hull_meV_per_atom": 15, "magnetic_order": "none"}, "notes_on_the_results": {"notes": ["The free electrons' plasma energy is 6.97 eV (7.1 across c and 6.7 along c). The mean ε₁ first rises through zero at 2.47 eV, but with an ε₂ of 24 that is too damped to count as a plasmon. The lowest zero that is sharp, or has little loss, is the plasmon at 10.92 eV.", "Up to 8 eV, the mean ε₂ of the transitions between bands has a local peak of 24 at 5.0 eV. It is already over 1 at 0.3 eV, the lowest energy that is looked at, so no onset is given. A clear window, in which it stays under 1 just above the plasmon, is looked for only where the plasmon lies under 5 eV.", "The absorption of a small sphere of it in water has no strong, clear peak between 0.5 and 5 eV, but rises to 22 μm² per μm³ by 5 eV. The sphere's plasmon needs ε₁ near −3.5 and a small ε₂.", "From 4.63 eV to 4.83 eV, ε₁ is negative for one polarisation and positive for another, and that is the widest of several such stretches. But to count as hyperbolic it has to be larger in size than ε₂ in both, and no such range is 0.05 eV wide. Within that stretch it comes nearest at 4.79 eV, where ε is −0.84 + 22i across c and 0.85 + 23i along c."]}, "run_times": {"this_property": ["r²SCAN single point with independent-particle optics (7 atoms, 675 k-points, 120 bands, k·p interpolation between the k-points): 1.9 min on 4 vCPUs (AMD EPYC)."]}}